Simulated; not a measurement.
{"formula": "SrV(PO4)2", "space_group": "P-1", "property": "magnetic ground state among collinear orders", "method": {"name": "r²SCAN+U (U = 1 eV on V)", "program": "dft", "known_error": "On oxides and halides with a U in our tests, it told rightly whether a magnet has a net moment or is an antiferromagnet in 158 of 184, missed measured ordered moments by 0.3 μB on average, and gave an order to 10 of 11 that really have none. Its competing phases and elements may have used any of our builds. Put on one zero, their energies agreed within 0.13 meV per atom in nine of ten, but about one magnetic run in fifty ended in another state."}, "notes": ["The moments are spins alone, and a site's is that within a sphere whose radius is about 0.4 of its atom's shortest bond.", "A U can give moments to a compound with one d electron that really has none, as it does the metal SrVO₃, and VO₂, whose ions really pair."], "caution": "Some of these results are doubtful; see the notes after them.", "values": {"magnetic_order": "ferromagnetic", "kind_of_order_is_decided_in_this_method": false, "net_moment_μB_per_formula_unit": 1.0, "magnetisation_T": 0.072, "site_moments_μB": {"V": 0.8}, "list_of_orders": [{"order": "spins opposed in none of the V–V pairs at 3.98 Å, all at 4.28 Å and all at 7.43 Å", "energy_meV_per_magnetic_atom": -0.7}, {"order": "spins opposed in none of the V–V pairs at 3.98 Å, all at 4.28 Å and none at 7.43 Å", "energy_meV_per_magnetic_atom": -0.7}, {"order": "spins opposed in all of the V–V pairs at 3.98 Å, all at 4.28 Å and none at 7.43 Å", "energy_meV_per_magnetic_atom": -0.4}, {"order": "spins opposed in all of the V–V pairs at 3.98 Å, all at 4.28 Å and all at 7.43 Å", "energy_meV_per_magnetic_atom": -0.4}, {"order": "parallel spins", "energy_meV_per_magnetic_atom": 0}]}, "structure": {"cell": {"a": 5.882, "b": 6.974, "c": 8.827, "alpha": 108.66, "beta": 102.37, "gamma": 100.44}, "sites": [["Sr", "2i", 0.2452, 0.2238, 0.4435], ["V", "2i", 0.1997, 0.811, 0.0435], ["P", "2i", 0.1022, 0.5848, 0.2787], ["P", "2i", 0.3471, 0.0226, 0.7993], ["O", "2i", 0.0572, 0.4039, 0.1043], ["O", "2i", 0.1147, 0.4444, 0.6612], ["O", "2i", 0.1387, 0.7926, 0.2355], ["O", "2i", 0.157, 0.9436, 0.8804], ["O", "2i", 0.2183, 0.0104, 0.63], ["O", "2i", 0.3347, 0.5867, 0.3919], ["O", "2i", 0.4473, 0.0881, 0.1967], ["O", "2i", 0.4905, 0.749, 0.074]], "relaxed_in": "r²SCAN+U (U = 1 eV on V)", "starting_structure": "a calculated one from the Materials Project"}, "ground_state": {"method": "r²SCAN+U", "program": "dft", "energy_above_hull_meV_per_atom": 116}, "notes_on_the_results": {"notes": ["By their coarse meshes of k-points, the list's energies can be several meV off.", "The lowest orders that were compared lie within 1 meV per magnetic atom of each other, so in this method the crystal would order only below about 10 K, if at all, unless other pairs of spins couple more strongly.", "The crystal lies 116 meV per atom above another structure of this formula, one from OQMD in space group C2/m.", "The magnetic order is undecided, since the lowest states are too close to rank with confidence. One of them has opposed spins and no net moment, and the values are for another.", "No state is clearly lower than this one, of those found from 17 collinear starts. The list's distances and energies, per V, are from rougher runs with fewer k-points, on the structure relaxed from parallel spins. With the full k-points, and relaxed only where that promised a gain, the best other state lies 0.7 meV per V lower. That is so slight that parallel spins are shown by convention. The gap depends on the order: in r²SCAN+U and on the same k-points, another state, with opposed spins and no net moment, has a gap that is 0.11 eV wider. In the rougher runs, an opposed order at −0.2 meV per V has a gap in r²SCAN+U that is 0.18 eV wider than parallel spins'. The list leaves out further states, from 0.0 up.", "The electrons with a U may settle in several states, and this is the lowest that a search found in this cell."]}}